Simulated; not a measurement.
{"material": "amorphous SiO₂/largely crystalline HfO₂ with an oxide layer of 75% Sn and 25% Tc", "family": "dipole layers between amorphous silica and largely crystalline hafnia", "design": {"dopant": "Tc", "codopant": "Sn", "share": 75}, "added_cations_1e14_per_cm2": {"Sn": 5.44, "Tc": 1.81}, "method": "Learned potentials made this structure. NEP89 quenched the two films, and PET-MAD relaxed them, and then, with every mass set to 25 u, melted the middle of the stack at 5000 K, held it at 3200 K for 4.5 ps, cooled it to 1400 K in 9 ps and then to 100 K, and relaxed it. r²SCAN at 500 eV (PAW, Γ point, dipole correction) then relaxed it for up to 12 steps, towards 0.12 eV/Å. Atoms tagged 0 stayed where the potentials put them, and those tagged 2 moved as one body. The undoped stacks' and crystalline oxides' values were calculated beforehand in the DFT code, with the same PAW files. A threshold shift is the vacuum step of a blank, which is the same stack with a layer of HfO₂, less this stack's. In trials with Tc alone, no chain of bonds joined the silica to the hafnia in 8 of 11 cells. The shift of such a cell is that of two separate faces with the oxide between them, and not of a bonded gate stack.", "check_against_measurements": "This method missed its check: for six elements, differences between mean shifts were 0.32 V off, where 0.25 was allowed and predicting no change gives 0.44. That supports a large change's direction, and not its size. The other quantities are unchecked. No measured shift was compared for Sn. No measured shift was compared for Tc.", "limits": "There is no silicon channel, gate metal or fixed charge, and the layer was put at the interface by hand. The potentials have no explicit long-range electrostatics. PET-MAD's energies favour large dipoles more than r²SCAN's do, so it probably exaggerates differences between layers. The slab's free faces can set its gap. The melt's height is fixed by an assumed volume for each oxide, which the added thickness mostly repeats.", "note": "This is one small glass. Its step scatters from glass to glass by 0.6 to 1.2 V, depending on the layer, so only the mean of many is a prediction. A state's shares are as the DFT code divides it among the atoms, and another division would give other shares.", "zero_of_the_shifts": "The blank only adds HfO₂ to HfO₂, which should shift nothing, yet its vacuum step lies 0.26 ± 0.05 V from that of the stack with no layer, for an unknown cause. So the zero of these shifts is unsure by about that much, and those from the blank were mostly more negative than the measured ones.", "threshold_shift_of_all_cells_V": {"mean": 0.016, "standard_error": 0.079, "cells": 110, "mean_from_the_stack_with_no_layer": 0.303}, "r2SCAN": {"vacuum_step_hafnia_less_silica_eV": -0.582, "slab_gap_eV": 2.088, "highest_filled_state_shares": {"O": 0.94, "Si": 0.0, "Hf": 0.05, "Sn": 0.01, "Tc": 0.01}, "lowest_empty_state_shares": {"O": 0.5, "Si": 0.0, "Hf": 0.01, "Sn": 0.01, "Tc": 0.48}, "threshold_shift_V": -1.209, "largest_force_left_eV_per_angstrom": 0.919, "dopants": {"Sn": {"effective_coordination_number": 5.01, "oxygen_bond_angstrom": 2.025, "share_of_its_oxygens_on_Si": 0.04, "share_of_its_oxygens_on_Hf": 0.7}, "Tc": {"effective_coordination_number": 3.97, "oxygen_bond_angstrom": 1.73, "share_of_its_oxygens_on_Si": 0.0, "share_of_its_oxygens_on_Hf": 0.5}}, "Si_O_Si_bridges": 48, "oxygens_on_one_Si": 0, "O_O_bonds": 0}, "structure_from_the_learned_potentials": {"cell_angstrom": [10.5, 10.5, 30.0], "elements": "O O Si O Si O Si O O O O Si O Si O O Si O O O O O O Si O O O O Si O O O Si Si Si O O Si O O Si O Si O O Si Si O O Si O Si Si O Si Si O O O O O O O O O O O Si O O Si Si Hf O O Hf O Hf Hf O O O O O O Hf O Hf O O O O O Hf Hf O Hf Hf O O Hf Hf O O Hf Hf Hf O O Hf O Hf O O O O O O Hf Hf O O O Hf O Hf O O O O O O O O O O O O Hf O O O Hf Hf O O O O O Sn O Sn O O O Sn O Tc O Sn O O O Sn Tc Sn O O O O O", "tags": "111000110001001010101111110011110111101001001100010100001011100110110101222222112212222211212222122111211211212111222212121211211121111121121121111111111111111111111111111", "positions_angstrom": [[7.046, 2.694, 10.381], [3.492, 5.577, 9.881], [0.594, 6.228, 10.844], [10.055, 2.446, 8.94], [4.059, 4.326, 5.99], [10.076, 6.903, 7.781], [3.416, 6.168, 11.384], [7.99, 1.358, 12.385], [9.13, 8.247, 5.903], [6.52, 6.773, 7.745], [8.006, 0.011, 5.835], [4.389, 8.85, 10.596], [5.602, 4.932, 5.924], [1.937, 6.441, 5.682], [1.168, 7.301, 9.737], [5.473, 0.71, 6.572], [6.346, 5.436, 11.867], [7.048, 4.171, 7.977], [7.27, 6.743, 12.18], [9.766, 10.467, 7.688], [8.943, 0.379, 10.131], [5.616, 8.083, 9.91], [3.586, 9.534, 9.356], [3.034, 0.562, 9.299], [4.849, 3.471, 9.298], [9.839, 6.931, 11.586], [3.003, 5.303, 5.144], [2.064, 6.485, 7.307], [8.954, 0.186, 11.731], [6.939, 4.05, 12.6], [2.079, 3.409, 9.292], [2.686, 1.058, 12.396], [3.913, 1.186, 6.416], [8.391, 7.66, 11.383], [6.4, 3.846, 9.426], [4.778, 9.952, 11.747], [1.863, 5.872, 11.839], [9.46, 9.825, 6.198], [6.525, 5.224, 10.274], [7.665, 1.368, 8.029], [1.809, 9.397, 5.939], [8.091, 7.758, 9.772], [6.841, 5.403, 6.921], [6.835, 9.361, 7.948], [8.426, 9.167, 12.025], [0.568, 3.325, 9.894], [6.793, 7.977, 8.803], [0.389, 10.054, 5.414], [3.007, 0.001, 5.707], [4.221, 0.989, 11.794], [3.948, 2.685, 5.698], [3.452, 4.22, 9.018], [1.074, 7.456, 8.142], [0.328, 6.162, 5.377], [9.141, 1.09, 8.704], [9.542, 6.713, 6.255], [5.689, 8.359, 18.769], [3.537, 4.511, 7.47], [4.035, 1.396, 10.253], [5.377, 1.925, 12.44], [0.06, 4.851, 10.134], [3.166, 1.264, 7.862], [1.465, 8.93, 7.502], [0.711, 2.62, 11.351], [3.514, 7.771, 11.389], [2.218, 7.992, 5.177], [0.019, 0.297, 12.229], [6.869, 2.482, 11.999], [8.254, 5.712, 6.142], [1.578, 0.556, 10.037], [6.946, 0.243, 7.078], [1.266, 1.106, 11.567], [9.808, 8.729, 24.419], [2.805, 2.232, 22.85], [8.054, 4.636, 24.846], [8.057, 0.822, 23.33], [9.803, 2.234, 22.847], [4.556, 0.822, 23.334], [6.327, 7.528, 20.666], [8.224, 6.695, 17.648], [2.805, 7.48, 22.834], [1.056, 9.874, 24.851], [7.661, 9.296, 17.137], [8.06, 9.878, 24.851], [9.807, 4.952, 23.031], [6.307, 8.731, 24.423], [6.305, 10.207, 23.041], [1.058, 6.068, 23.314], [4.59, 6.294, 21.192], [7.955, 3.536, 20.464], [4.553, 9.877, 24.856], [8.113, 6.356, 21.162], [9.812, 7.48, 22.831], [2.807, 3.485, 24.432], [6.306, 3.488, 24.427], [8.054, 2.192, 24.803], [2.732, 2.443, 20.684], [9.805, 3.486, 24.429], [9.808, 10.206, 23.035], [7.933, 8.834, 20.427], [6.274, 2.273, 20.735], [8.354, 10.113, 18.802], [4.558, 2.19, 24.807], [6.489, 0.664, 19.272], [6.471, 7.786, 16.943], [1.057, 0.821, 23.329], [9.764, 7.712, 20.697], [5.606, 4.154, 15.027], [1.056, 7.432, 24.789], [1.08, 10.22, 19.437], [1.057, 4.63, 24.847], [1.185, 5.093, 19.51], [7.621, 4.019, 17.322], [5.63, 3.149, 18.88], [6.306, 4.953, 23.026], [8.059, 7.438, 24.785], [6.302, 2.233, 22.847], [2.808, 4.95, 23.033], [2.86, 7.769, 20.77], [8.057, 6.071, 23.312], [2.418, 1.332, 19.041], [4.558, 4.634, 24.847], [9.862, 0.933, 19.322], [2.806, 8.729, 24.421], [4.481, 1.046, 20.986], [9.744, 2.35, 20.709], [1.052, 2.187, 24.804], [2.877, 6.324, 19.379], [8.693, 3.211, 15.038], [4.633, 5.627, 17.265], [6.308, 7.483, 22.833], [1.036, 6.283, 21.175], [9.983, 8.845, 18.952], [8.217, 1.389, 17.493], [1.091, 1.053, 21.211], [5.182, 8.635, 15.697], [4.56, 7.437, 24.785], [8.045, 1.196, 21.279], [4.485, 4.963, 19.577], [2.806, 10.205, 23.038], [2.793, 3.865, 19.156], [2.902, 9.212, 19.303], [4.557, 6.069, 23.312], [2.206, 1.289, 16.951], [0.793, 2.537, 16.443], [9.907, 3.758, 18.712], [4.715, 8.814, 21.067], [3.552, 3.153, 16.521], [1.032, 8.777, 20.958], [4.69, 10.085, 19.448], [1.074, 6.082, 17.508], [6.277, 1.932, 17.477], [9.876, 6.228, 19.234], [1.125, 10.304, 17.417], [0.933, 3.576, 20.866], [8.142, 5.026, 19.136], [6.865, 6.525, 15.352], [4.174, 4.628, 15.91], [4.739, 5.603, 12.201], [7.639, 4.792, 15.384], [3.078, 5.391, 14.905], [4.524, 0.578, 17.596], [6.063, 1.48, 15.557], [9.449, 2.831, 16.892], [10.013, 6.768, 17.092], [4.771, 10.495, 15.616], [9.636, 5.601, 15.833], [6.338, 5.883, 19.324], [10.248, 8.18, 16.272], [2.998, 0.58, 15.233], [4.568, 3.59, 21.057]]}, "structure_after_r2SCAN": {"cell_angstrom": [10.5, 10.5, 30.0], "elements": "O O Si O Si O Si O O O O Si O Si O O Si O O O O O O Si O O O O Si O O O Si Si Si O O Si O O Si O Si O O Si Si O O Si O Si Si O Si Si O O O O O O O O O O O Si O O Si Si Hf O O Hf O Hf Hf O O O O O O Hf O Hf O O O O O Hf Hf O Hf Hf O O Hf Hf O O Hf Hf Hf O O Hf O Hf O O O O O O Hf Hf O O O Hf O Hf O O O O O O O O O O O O Hf O O O Hf Hf O O O O O Sn O Sn O O O Sn O Tc O Sn O O O Sn Tc Sn O O O O O", "tags": "111000110001001010101111110011110111101001001100010100001011100110110101222222112212222211212222122111211211212111222212121211211121111121121121111111111111111111111111111", "positions_angstrom": [[7.089, 2.74, 10.392], [3.447, 5.603, 9.842], [0.553, 6.223, 10.83], [10.055, 2.446, 8.94], [4.059, 4.326, 5.99], [10.076, 6.903, 7.781], [3.36, 6.18, 11.351], [8.054, 1.363, 12.32], [9.13, 8.247, 5.903], [6.52, 6.773, 7.745], [8.006, 0.011, 5.835], [4.372, 8.837, 10.564], [5.602, 4.932, 5.924], [1.937, 6.441, 5.682], [1.135, 7.31, 9.738], [5.473, 0.71, 6.572], [6.282, 5.484, 11.862], [7.048, 4.171, 7.977], [7.212, 6.776, 12.19], [9.766, 10.467, 7.688], [8.944, 0.344, 10.104], [5.605, 8.067, 9.901], [3.597, 9.535, 9.318], [3.047, 0.561, 9.299], [4.85, 3.488, 9.33], [9.793, 6.899, 11.579], [3.003, 5.303, 5.144], [2.064, 6.485, 7.307], [8.977, 0.161, 11.702], [6.792, 4.047, 12.631], [2.086, 3.394, 9.289], [2.706, 1.06, 12.426], [3.913, 1.186, 6.416], [8.365, 7.655, 11.388], [6.405, 3.869, 9.437], [4.741, 9.914, 11.738], [1.822, 5.88, 11.818], [9.46, 9.825, 6.198], [6.534, 5.243, 10.286], [7.665, 1.368, 8.029], [1.809, 9.397, 5.939], [8.081, 7.754, 9.774], [6.841, 5.403, 6.921], [6.835, 9.361, 7.948], [8.42, 9.162, 12.011], [0.575, 3.319, 9.892], [6.793, 7.977, 8.803], [0.389, 10.054, 5.414], [3.007, 0.001, 5.707], [4.242, 0.964, 11.809], [3.948, 2.685, 5.698], [3.448, 4.223, 9.018], [1.074, 7.456, 8.142], [0.328, 6.162, 5.377], [9.141, 1.09, 8.704], [9.542, 6.713, 6.255], [4.258, 7.343, 18.222], [3.537, 4.511, 7.47], [4.044, 1.38, 10.266], [5.42, 1.892, 12.376], [0.054, 4.842, 10.108], [3.166, 1.264, 7.862], [1.465, 8.93, 7.502], [0.735, 2.618, 11.352], [3.465, 7.781, 11.351], [2.218, 7.992, 5.177], [0.032, 0.274, 12.186], [6.896, 2.447, 11.993], [8.254, 5.712, 6.142], [1.603, 0.555, 10.051], [6.946, 0.243, 7.078], [1.281, 1.1, 11.577], [8.467, 7.635, 23.869], [1.464, 1.138, 22.3], [6.712, 3.542, 24.295], [6.716, -0.273, 22.78], [8.462, 1.14, 22.297], [3.214, -0.273, 22.783], [4.919, 6.526, 20.125], [7.124, 6.26, 16.906], [1.464, 6.385, 22.284], [-0.285, 8.779, 24.301], [6.144, 8.742, 16.825], [6.718, 8.784, 24.301], [8.466, 3.858, 22.481], [4.966, 7.636, 23.873], [4.964, 9.112, 22.491], [-0.283, 4.973, 22.763], [3.239, 5.216, 20.61], [6.567, 2.51, 20.085], [3.212, 8.783, 24.306], [6.803, 5.287, 20.615], [8.47, 6.386, 22.281], [1.466, 2.391, 23.882], [4.965, 2.394, 23.877], [6.713, 1.098, 24.252], [1.439, 1.42, 20.184], [8.464, 2.392, 23.879], [8.467, 9.112, 22.485], [6.523, 7.786, 19.983], [4.905, 1.267, 20.163], [6.984, 9.355, 18.599], [3.217, 1.096, 24.257], [4.955, -0.359, 18.793], [5.223, 7.081, 16.443], [-0.284, -0.274, 22.779], [8.421, 6.744, 20.187], [4.491, 3.125, 14.727], [-0.285, 6.337, 24.239], [-0.262, 9.214, 18.952], [-0.284, 3.536, 24.297], [-0.155, 4.024, 18.996], [6.815, 3.568, 16.922], [4.361, 2.154, 18.186], [4.965, 3.859, 22.475], [6.718, 6.343, 24.234], [4.961, 1.138, 22.296], [1.467, 3.856, 22.483], [1.477, 6.672, 20.229], [6.716, 4.976, 22.761], [1.216, 0.246, 18.557], [3.217, 3.54, 24.297], [8.631, 0.092, 18.714], [1.465, 7.634, 23.871], [3.114, -0.011, 20.519], [8.483, 1.387, 20.209], [-0.289, 1.093, 24.254], [1.515, 5.285, 18.785], [7.328, 2.273, 14.761], [3.155, 4.55, 16.748], [4.967, 6.389, 22.282], [-0.318, 5.248, 20.618], [8.547, 8.047, 18.604], [6.74, 0.712, 17.305], [-0.262, 0.018, 20.669], [3.957, 7.71, 15.021], [3.219, 6.342, 24.234], [6.76, 0.046, 20.582], [3.153, 3.942, 18.949], [1.465, 9.11, 22.488], [1.465, 2.814, 18.624], [1.494, 8.11, 18.744], [3.216, 4.975, 22.762], [0.844, 0.298, 16.481], [-0.546, 1.662, 16.193], [8.596, 2.75, 18.544], [3.31, 7.763, 20.532], [2.246, 2.066, 15.878], [-0.299, 7.742, 20.461], [3.216, 9.053, 18.928], [-0.406, 4.63, 16.912], [4.808, 0.68, 16.902], [8.533, 5.341, 18.637], [-0.242, 9.345, 16.933], [-0.292, 2.555, 20.451], [6.866, 4.073, 18.876], [5.496, 5.634, 14.991], [2.926, 3.547, 15.362], [4.676, 5.601, 12.142], [6.445, 3.986, 14.945], [1.981, 4.278, 14.199], [3.09, -0.546, 16.976], [4.616, 0.393, 14.944], [8.104, 1.948, 16.61], [8.782, 5.771, 16.457], [3.25, 9.465, 14.939], [8.319, 5.003, 14.926], [5.047, 4.919, 18.73], [9.546, 7.16, 15.936], [1.463, -0.442, 14.676], [3.282, 2.545, 20.442]]}, "run_times": ["melt and quench of 2 cells with the learned potential PET-MAD, 64 runs (171 atoms): 4,347 to 7,940 s each on 4 vCPUs (AMD EPYC).", "r²SCAN relaxation, 126 runs (171 atoms): 133 to 1,594 s each on 16 vCPUs (AMD EPYC, Intel Xeon).", "HSE06 single point, 4 runs (171 atoms): 742 to 1,314 s each on 16 vCPUs (AMD EPYC)."]}